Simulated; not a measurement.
{"formula": "K2CuNbS4", "space_group": "Fddd", "property": "relaxed structure and ground state", "method": {"name": "B3LYP", "program": "dft", "in_general": "The crystal is relaxed with density functional theory in a plane-wave PAW code, using B3LYP, a hybrid functional that was fitted to molecules, with a fifth of exact exchange, with spin. DFT starts from a learned potential's guess (PET-MAD or PET-OMat) where that lies near the starting structure, and from the starting structure too where the guess goes far. A few collinear magnetic orders are tried wherever a moment survives, and the relaxation keeps the starting symmetry unless such an order lowers it. All this is at 0 K, for perfectly ordered crystals, without zero-point energy, spin–orbit coupling, a Hubbard U or long-range dispersion forces. Here r²SCAN relaxes each crystal first and searches its magnetic orders. B3LYP then relaxes it again on a coarser k-mesh, and its energy is corrected to the usual mesh by the change that r²SCAN shows between the two. In HSE06, where we tested it, that leaves an error of about 2 meV per atom in an insulator, and up to 20 in a metal. Where both functionals give a crystal no moments and a gap of over 0.15 eV, and r²SCAN shows that the coarser mesh displaces its structure, that is corrected in the same way."}, "values": {"volume_Å3_per_atom": 28.8, "density_g_per_cm3": 2.62, "formation_energy_eV_per_atom": -1.291, "band_gap_eV": 3.41, "least_direct_gap_eV": 3.54, "magnetic_order": "none"}, "structure": {"origin_choice": 2, "cell": {"a": 5.666, "b": 13.685, "c": 23.774}, "sites": [["K", "16g", 0.125, 0.125, 0.4468], ["Cu", "8a", 0.125, 0.125, 0.125], ["Nb", "8b", 0.125, 0.125, 0.625], ["S", "32h", 0.1108, 0.2776, 0.9298]], "relaxed_in": "B3LYP", "starting_structure": "a measured one from the Crystallography Open Database", "before_relaxation": {"space_group": "Fddd", "origin_choice": 2, "cell": {"a": 5.585, "b": 13.132, "c": 23.126}, "sites": [["K", "16g", 0.125, 0.125, 0.4465], ["Cu", "8a", 0.125, 0.125, 0.125], ["Nb", "8b", 0.125, 0.125, 0.625], ["S", "32h", 0.1139, 0.274, 0.931]]}}, "measured": ["Measured at an unlisted temperature: a = 5.585 Å, b = 13.132 Å and c = 23.126 Å (Zeitschrift für Kristallographie 211, 931, 1996; COD 8103944). The relaxed volume is 8.7% larger. In the measured cell, the relaxed fractional coordinates put every atom within 0.06 Å of its measured place."], "notes_on_the_results": {"notes": ["Relaxed K₂CuNbS₄: space group Fddd, 16 atoms in the primitive cell, 28.80 Å³ per atom, 2.62 g/cm³", "Neighbours: K has 8 S at 3.48 to 3.66 Å. Cu has 4 S at 2.39 Å and 2 Nb at 2.83 Å [CuS₄ tetrahedron, angles 102 to 114°]. Nb has 4 S at 2.29 Å and 2 Cu at 2.83 Å [NbS₄ tetrahedron]. S has 1 Nb at 2.29 Å, 1 Cu at 2.39 Å (Nb–S–Cu 74°) and 4 K at 3.48 to 3.66 Å.", "Formation energy: −1.291 eV per atom, from bcc K (space group Im-3m), fcc Cu (space group Fm-3m), bcc Nb (space group Im-3m) and orthorhombic S₈ (space group Fddd).", "Magnetism: no moments.", "r²SCAN had relaxed the crystal to 26.52 Å³ per atom.", "Band gap (B3LYP): 3.41 eV, indirect, from a point near k = (0.48, 0, 0) to a point near k = (0, 0, 0.67). The least direct gap is 3.54 eV, at a point near k = (0.45, 0, 0). On this structure r²SCAN's gap is 2.24 eV, and its least direct gap is 2.36 eV. Here k is in the reciprocal axes of the conventional cell."]}, "run_times": {"this_calculation": ["r²SCAN single point, 4 runs (16 atoms): from 12 s (15 k-points) to 41 s (20 k-points, spin-polarised) on 4 vCPUs (Intel Xeon), summing to 1.9 min.", "r²SCAN relaxation (16 atoms, 20 k-points, 4 steps): 29 s on 4 vCPUs (Intel Xeon).", "B3LYP relaxation (16 atoms, 15 k-points, 6 steps): 34 s on 16 vCPUs (AMD EPYC).", "r²SCAN single point with band energies (16 atoms, 20 k-points, bands at 64 k-points): 13 s on 16 vCPUs (Intel Xeon).", "r²SCAN single point with band energies (16 atoms, 20 k-points, bands at 25 k-points): 12 s on 4 vCPUs (Intel Xeon).", "B3LYP single point with band energies (16 atoms, 30 k-points, bands at 3 k-points): 39 s on 32 vCPUs (Intel Xeon).", "Together these used 44 vCPU-minutes."]}}